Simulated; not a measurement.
{"material": "amorphous SiO₂/largely crystalline HfO₂ with an oxide layer of 50% La and 50% Lu, at 10.9×10¹⁴ cations/cm²", "family": "thinner and thicker dipole layers between amorphous silica and largely crystalline hafnia", "design": {"dopant": "La", "codopant": "Lu", "share": 50, "cations": 12}, "added_cations_1e14_per_cm2": {"La": 5.44, "Lu": 5.44}, "method": "Learned potentials made this structure. NEP89 quenched the two films, and PET-MAD relaxed them, and then, with every mass set to 25 u, melted the middle of the stack at 5000 K, held it at 3200 K for 4.5 ps, cooled it to 1400 K in 9 ps and then to 100 K, and relaxed it. r²SCAN at 500 eV (PAW, Γ point, dipole correction) then relaxed it for up to 12 steps, towards 0.12 eV/Å. Atoms tagged 0 stayed where the potentials put them, and those tagged 2 moved as one body. The undoped stacks' and crystalline oxides' values were calculated beforehand in the DFT code, with the same PAW files. A threshold shift is the vacuum step of a blank, which is the same stack with a layer of HfO₂, less this stack's. The blank's layer has as many cations as this one. What HSE06 adds to the blank is taken from a blank with eight. No cell was tested for whether bonds still join the silica to the hafnia.", "check_against_measurements": "At this dose the method failed its check. With La, Al and Y, mean shifts from the blank were 0.37 V off, where predicting no shift gives 0.29, though the three came out in the measured order. From the stack with no layer, which wasn't the check's zero, they were 0.20 V off. The measured values were interpolated or scaled from other doses, and the other elements and quantities are unchecked at this one. Measured with La alone, in other stacks: −55 mV for each 10¹⁴/cm² (Suarez-Segovia et al., IEEE Electron Device Letters), and −0.35 V from a cap of unknown dose (Sato et al., VLSI Symposium 2008). No measured shift was compared for Lu.", "limits": "There is no silicon channel, gate metal or fixed charge, and the layer was put at the interface by hand. The potentials have no explicit long-range electrostatics. PET-MAD's energies favour large dipoles more than r²SCAN's do, so it probably exaggerates differences between layers. The slab's free faces can set its gap. The melt's height is fixed by an assumed volume for each oxide, which the added thickness mostly repeats.", "note": "This is one small glass. Its step scatters from glass to glass by 0.6 to 1.2 V, depending on the layer, so only the mean of many is a prediction. A state's shares are as the DFT code divides it among the atoms, and another division would give other shares.", "zero_of_the_shifts": "The blank only adds HfO₂ to HfO₂, which should shift nothing, yet its vacuum step lies 0.41 ± 0.05 V from that of the stack with no layer, for an unknown cause. So the zero of these shifts is unsure by about that much, and those from the blank were mostly more negative than the measured ones.", "threshold_shift_of_all_cells_V": {"mean": -0.626, "standard_error": 0.07, "cells": 127, "mean_from_the_stack_with_no_layer": -0.213}, "r2SCAN": {"vacuum_step_hafnia_less_silica_eV": -0.821, "slab_gap_eV": 4.061, "highest_filled_state_shares": {"O": 0.91, "Si": 0.02, "Hf": 0.0, "Lu": 0.05, "La": 0.02}, "lowest_empty_state_shares": {"O": 0.42, "Si": 0.0, "Hf": 0.44, "Lu": 0.0, "La": 0.14}, "threshold_shift_V": -0.744, "largest_force_left_eV_per_angstrom": 0.119, "dopants": {"La": {"effective_coordination_number": 5.06, "oxygen_bond_angstrom": 2.423, "share_of_its_oxygens_on_Si": 0.5, "share_of_its_oxygens_on_Hf": 0.53}, "Lu": {"effective_coordination_number": 5.0, "oxygen_bond_angstrom": 2.195, "share_of_its_oxygens_on_Si": 0.5, "share_of_its_oxygens_on_Hf": 0.42}}, "Si_O_Si_bridges": 34, "oxygens_on_one_Si": 28, "O_O_bonds": 0}, "structure_from_the_learned_potentials": {"cell_angstrom": [10.5, 10.5, 31.0], "elements": "O O O O O O Si O O O O O Si Si O O Si O O Si O O Si Si O O O Si O Si Si O O O O O Si O O O Si O O Si Si Si O Si Si Si Si Si O O Si Si O O O O O Si O O Si O O O O O O O Hf O Hf Hf O Hf Hf Hf O Hf O O O O O O O Hf Hf O Hf Hf O O O O Hf O O O Hf O O O O Hf O O O O O Hf O O O Hf Hf Hf O Hf O O O Hf Hf O O O O O O O O O O Hf Hf O O O Hf O Lu O O La O Lu O Lu Lu Lu O La La Lu O O La O O O O O O O O La La O O O", "tags": "110111010000111101000011111101010110011010100010111110011111100110000001211121212222122121212111212211212112111221112111122221221122122221211122111111111111111111111111111111", "positions_angstrom": [[1.665, 3.341, 12.621], [0.576, 8.908, 11.628], [5.738, 10.232, 6.381], [6.533, 6.941, 14.478], [3.593, 10.496, 19.661], [4.897, 2.063, 10.16], [6.43, 6.566, 7.609], [9.716, 7.689, 13.353], [1.25, 0.537, 7.494], [0.655, 1.933, 5.374], [3.642, 8.702, 6.819], [6.142, 5.999, 9.131], [0.411, 3.195, 16.292], [4.943, 6.436, 10.124], [10.037, 1.39, 9.202], [5.373, 0.801, 15.552], [0.728, 7.141, 8.01], [2.291, 1.92, 9.512], [9.621, 7.134, 5.463], [8.644, 1.46, 8.348], [10.139, 5.967, 7.768], [3.02, 0.403, 5.701], [7.947, 4.419, 12.072], [7.407, 0.25, 12.539], [7.239, 7.934, 19.491], [6.193, 9.88, 13.074], [0.851, 5.637, 11.81], [0.722, 8.719, 16.84], [0.461, 9.756, 5.268], [5.985, 5.446, 14.354], [0.999, 1.764, 8.531], [4.094, 5.197, 10.675], [2.16, 6.698, 7.358], [0.949, 7.391, 9.584], [6.785, 3.452, 11.36], [4.944, 6.432, 6.895], [1.363, 0.512, 5.878], [7.528, 2.422, 9.083], [8.748, 9.857, 12.273], [7.773, 0.113, 8.122], [3.67, 0.997, 9.685], [8.379, 9.39, 5.952], [9.42, 3.741, 12.371], [7.14, 9.61, 7.009], [4.124, 10.233, 6.758], [3.674, 7.267, 7.53], [7.756, 1.493, 13.477], [10.28, 2.947, 6.358], [10.087, 9.202, 12.883], [6.36, 7.323, 18.191], [1.219, 0.53, 14.92], [6.577, 2.167, 10.368], [0.376, 5.065, 14.209], [0.056, 8.493, 7.415], [9.87, 8.713, 5.962], [3.877, 1.345, 15.371], [7.014, 0.791, 11.034], [0.299, 10.19, 13.937], [7.223, 4.602, 13.577], [0.804, 7.618, 15.684], [1.124, 10.265, 16.374], [9.252, 5.818, 6.411], [8.962, 2.128, 6.896], [5.36, 7.503, 11.218], [0.416, 4.353, 12.727], [9.746, 4.379, 5.767], [3.961, 7.389, 9.125], [6.796, 8.162, 7.672], [7.65, 5.815, 6.817], [4.055, 0.388, 8.252], [0.745, 3.134, 7.674], [3.38, 10.349, 10.733], [5.13, 6.661, 24.201], [7.207, 5.546, 20.609], [3.94, 4.112, 16.54], [8.904, 5.917, 18.93], [5.129, 2.777, 25.675], [3.449, 7.204, 18.224], [3.38, 4.073, 25.305], [8.969, 9.302, 19.181], [1.63, 2.778, 25.677], [6.881, 9.324, 25.302], [10.38, 0.294, 23.916], [6.88, 2.823, 23.72], [10.115, 2.522, 20.486], [5.132, 8.029, 25.673], [5.13, 10.469, 25.727], [1.725, 1.41, 22.109], [3.378, 2.822, 23.72], [3.233, 2.662, 21.414], [3.38, 9.324, 25.302], [7.936, 4.11, 18.537], [6.878, 4.073, 25.305], [10.47, 0.692, 21.36], [7.455, 0.167, 19.566], [10.05, 5.126, 20.375], [3.38, 0.295, 23.913], [7.609, 6.777, 17.338], [8.628, 6.659, 24.203], [10.383, 8.074, 23.716], [1.4, 9.445, 21.401], [8.6, 1.356, 22.15], [10.38, 9.321, 25.304], [10.386, 0.246, 19.318], [3.381, 5.546, 23.916], [3.127, 8.019, 12.958], [4.93, 1.344, 21.996], [1.63, 6.659, 24.2], [3.571, 7.79, 20.285], [7.566, 1.288, 17.212], [2.05, 4.251, 21.45], [8.63, 8.028, 25.674], [8.63, 10.47, 25.732], [6.799, 7.448, 21.524], [6.943, 2.536, 20.399], [5.758, 9.339, 21.445], [10.381, 2.821, 23.723], [6.786, 0.703, 21.415], [0.042, 7.874, 21.585], [3.551, 9.474, 21.287], [9.192, 9.488, 21.295], [5.131, 1.41, 24.202], [3.381, 8.072, 23.718], [1.63, 5.219, 25.728], [5.13, 5.219, 25.729], [6.081, 4.183, 19.52], [1.63, 1.409, 24.204], [8.631, 2.779, 25.677], [9.958, 7.623, 19.682], [5.369, 6.119, 18.69], [8.626, 5.219, 25.731], [6.878, 5.545, 23.915], [3.533, 6.132, 16.496], [6.884, 8.074, 23.717], [1.63, 8.028, 25.671], [6.882, 0.297, 23.914], [1.631, 10.469, 25.73], [3.291, 5.848, 21.217], [10.379, 4.073, 25.306], [5.25, 8.419, 17.718], [5.099, 6.618, 22.1], [8.69, 6.897, 22.15], [8.632, 1.411, 24.206], [10.378, 5.546, 23.917], [8.736, 2.127, 18.747], [3.324, 1.35, 16.919], [2.48, 2.437, 19.576], [9.233, 6.25, 15.472], [10.26, 5.594, 17.64], [1.091, 4.101, 19.291], [1.933, 8.521, 17.929], [2.544, 8.459, 10.961], [9.957, 6.971, 11.18], [5.289, 8.103, 13.145], [8.212, 5.787, 11.322], [2.268, 6.452, 14.31], [3.812, 3.582, 12.144], [1.893, 0.784, 18.404], [2.676, 5.65, 19.234], [5.847, 4.592, 15.727], [5.517, 0.494, 17.883], [0.689, 2.012, 15.183], [4.545, 5.435, 13.582], [5.004, 3.307, 18.003], [9.425, 3.738, 15.904], [9.688, 8.849, 17.34], [2.786, 0.545, 14.449], [0.257, 2.487, 17.793], [4.58, 4.179, 20.925], [8.858, 3.975, 21.834], [7.383, 2.552, 15.329], [1.85, 3.984, 16.532], [3.951, 2.902, 14.858], [1.65, 6.761, 22.09]]}, "structure_after_r2SCAN": {"cell_angstrom": [10.5, 10.5, 31.0], "elements": "O O O O O O Si O O O O O Si Si O O Si O O Si O O Si Si O O O Si O Si Si O O O O O Si O O O Si O O Si Si Si O Si Si Si Si Si O O Si Si O O O O O Si O O Si O O O O O O O Hf O Hf Hf O Hf Hf Hf O Hf O O O O O O O Hf Hf O Hf Hf O O O O Hf O O O Hf O O O O Hf O O O O O Hf O O O Hf Hf Hf O Hf O O O Hf Hf O O O O O O O O O O Hf Hf O O O Hf O Lu O O La O Lu O Lu Lu Lu O La La Lu O O La O O O O O O O O La La O O O", "tags": "110111010000111101000011111101010110011010100010111110011111100110000001211121212222122121212111212211212112111221112111122221221122122221211122111111111111111111111111111111", "positions_angstrom": [[1.604, 3.312, 12.662], [0.549, 8.862, 11.727], [5.738, 10.232, 6.381], [6.459, 6.84, 14.586], [3.443, 10.44, 19.775], [4.885, 2.027, 10.184], [6.43, 6.566, 7.609], [9.649, 7.628, 13.41], [1.25, 0.537, 7.494], [0.655, 1.933, 5.374], [3.642, 8.702, 6.819], [6.142, 5.999, 9.131], [0.263, 3.132, 16.419], [4.93, 6.422, 10.118], [10.038, 1.39, 9.198], [5.214, 0.735, 15.632], [0.728, 7.141, 8.01], [2.291, 1.909, 9.509], [9.621, 7.134, 5.463], [8.644, 1.46, 8.348], [10.139, 5.967, 7.768], [3.02, 0.403, 5.701], [7.892, 4.368, 12.158], [7.359, 0.197, 12.569], [7.057, 7.899, 19.617], [6.135, 9.822, 13.084], [0.767, 5.605, 11.878], [0.563, 8.66, 16.976], [0.461, 9.756, 5.268], [5.888, 5.352, 14.426], [0.999, 1.764, 8.531], [4.065, 5.182, 10.636], [2.16, 6.698, 7.358], [0.925, 7.382, 9.593], [6.757, 3.416, 11.395], [4.944, 6.432, 6.895], [1.363, 0.512, 5.878], [7.523, 2.399, 9.111], [8.693, 9.795, 12.303], [7.773, 0.113, 8.122], [3.661, 0.974, 9.69], [8.379, 9.39, 5.952], [9.362, 3.693, 12.446], [7.14, 9.61, 7.009], [4.124, 10.233, 6.758], [3.674, 7.267, 7.53], [7.675, 1.424, 13.54], [10.28, 2.947, 6.358], [10.016, 9.145, 12.951], [6.204, 7.27, 18.314], [1.054, 0.468, 15.053], [6.565, 2.137, 10.396], [0.311, 5.017, 14.287], [0.056, 8.493, 7.415], [9.87, 8.713, 5.962], [3.714, 1.287, 15.481], [6.998, 0.763, 11.066], [0.141, 10.138, 14.052], [7.137, 4.52, 13.651], [0.656, 7.585, 15.792], [0.931, 10.217, 16.514], [9.252, 5.818, 6.411], [8.962, 2.128, 6.896], [5.354, 7.461, 11.232], [0.352, 4.315, 12.804], [9.746, 4.379, 5.767], [3.961, 7.389, 9.125], [6.796, 8.162, 7.672], [7.65, 5.815, 6.817], [4.055, 0.388, 8.252], [0.745, 3.134, 7.674], [3.343, 10.314, 10.716], [4.955, 6.615, 24.351], [7.028, 5.506, 20.736], [3.78, 4.044, 16.636], [8.753, 5.858, 19.06], [4.955, 2.731, 25.825], [3.291, 7.121, 18.331], [3.205, 4.027, 25.455], [8.817, 9.252, 19.337], [1.455, 2.732, 25.827], [6.706, 9.278, 25.452], [10.205, 0.249, 24.066], [6.705, 2.778, 23.87], [9.942, 2.465, 20.628], [4.958, 7.984, 25.822], [4.955, 10.424, 25.877], [1.553, 1.37, 22.261], [3.203, 2.777, 23.87], [3.064, 2.61, 21.555], [3.205, 9.278, 25.452], [7.776, 4.054, 18.688], [6.703, 4.028, 25.455], [10.306, 0.654, 21.506], [7.305, 0.131, 19.7], [9.879, 5.061, 20.51], [3.205, 0.25, 24.063], [7.452, 6.706, 17.468], [8.453, 6.614, 24.353], [10.209, 8.028, 23.866], [1.246, 9.39, 21.545], [8.419, 1.302, 22.295], [10.206, 9.275, 25.454], [10.248, 0.187, 19.463], [3.206, 5.5, 24.066], [3.109, 7.968, 12.983], [4.757, 1.307, 22.146], [1.455, 6.614, 24.35], [3.417, 7.728, 20.393], [7.403, 1.263, 17.329], [1.896, 4.203, 21.594], [8.456, 7.983, 25.824], [8.455, 10.424, 25.882], [6.626, 7.396, 21.656], [6.748, 2.484, 20.529], [5.591, 9.294, 21.58], [10.206, 2.775, 23.873], [6.611, 0.666, 21.548], [-0.124, 7.821, 21.736], [3.387, 9.405, 21.39], [9.042, 9.442, 21.435], [4.956, 1.364, 24.352], [3.206, 8.027, 23.868], [1.455, 5.173, 25.878], [4.955, 5.174, 25.879], [5.901, 4.137, 19.647], [1.455, 1.364, 24.354], [8.456, 2.733, 25.827], [9.775, 7.562, 19.843], [5.209, 6.073, 18.826], [8.452, 5.174, 25.881], [6.704, 5.5, 24.065], [3.381, 6.066, 16.587], [6.709, 8.028, 23.867], [1.455, 7.982, 25.821], [6.708, 0.252, 24.064], [1.456, 10.423, 25.88], [3.129, 5.797, 21.347], [10.204, 4.028, 25.456], [5.091, 8.357, 17.819], [4.926, 6.574, 22.244], [8.513, 6.849, 22.299], [8.457, 1.365, 24.356], [10.203, 5.5, 24.067], [8.556, 2.076, 18.891], [3.184, 1.298, 17.038], [2.305, 2.371, 19.724], [9.11, 6.185, 15.585], [10.114, 5.534, 17.782], [0.934, 4.045, 19.423], [1.785, 8.458, 18.047], [2.5, 8.426, 10.995], [9.89, 6.948, 11.22], [5.271, 8.011, 13.183], [8.153, 5.75, 11.426], [2.141, 6.475, 14.372], [3.73, 3.585, 12.131], [1.744, 0.726, 18.535], [2.521, 5.585, 19.36], [5.701, 4.482, 15.778], [5.376, 0.402, 17.971], [0.541, 1.959, 15.298], [4.471, 5.384, 13.612], [4.83, 3.279, 18.123], [9.298, 3.71, 15.991], [9.537, 8.761, 17.5], [2.626, 0.432, 14.604], [0.075, 2.427, 17.917], [4.411, 4.128, 21.054], [8.652, 3.929, 21.966], [7.261, 2.463, 15.412], [1.697, 3.905, 16.688], [3.763, 2.833, 14.951], [1.488, 6.712, 22.231]]}, "run_times": ["melt and quench of 2 cells with the learned potential PET-MAD, 64 runs (174 atoms): 2,757 to 5,370 s each on 4 vCPUs (AMD EPYC, Intel Xeon).", "r²SCAN relaxation, 128 runs (174 atoms): 119 to 1,285 s each on 16 vCPUs (AMD EPYC, Intel Xeon).", "HSE06 single point, 3 runs (174 atoms): 583 to 1,109 s each on 16 vCPUs (AMD EPYC, Intel Xeon)."]}